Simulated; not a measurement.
{"formula": "NaLiPo", "space_group": "P4/nmm", "property": "electric field gradients and quadrupole couplings", "method": {"name": "r²SCAN+rVV10", "program": "dft", "known_error": "In our tests on 74 crystals, 83 quadrupole couplings of various elements lay typically 10% from the measured ones, and within 25% four times in five, though small ones can be far off."}, "notes": ["The gradients are for atoms at rest. Vzz is the tensor's principal value of largest size. A coupling is the size of eQVzz/h, for the isotope's tabulated quadrupole moment Q (Stone, IAEA, INDC(NDS)-0833, 2021).", "Spin–orbit coupling is left out, which can move the gradients at and beside Po. In our tests it moved some heavy elements' by next to nothing, and Bi's in Bi₂Se₃ by over half.", "We haven't compared a gradient at Po with measurement, so the known error doesn't cover it.", "The remaining notes are on the crystal's structure and ground state.", "Nearly all the compounds of Po from which the hull is built are copies of like elements' compounds, so a missing competing phase is likelier than usual.", "Without spin–orbit coupling, the gap in r²SCAN+rVV10 of a compound of Pb, Bi or Po can be far wider than the real one, as it is in PbTe and Bi₂Te₃.", "With spin–orbit coupling a gap in r²SCAN+rVV10 is usually too narrow, so it needn't be nearer the real one than the gap without."], "values": {"sites": {"Na": {"Vzz_1e21_V_per_m2": 0.106, "asymmetry": 0.0, "Vzz_axis": "along c (towards a neighbouring Po)", "isotope": "23Na", "quadrupole_coupling_size_MHz": 0.266, "highest_NQR_line_MHz": 0.133}, "Li": {"Vzz_1e21_V_per_m2": -0.008, "asymmetry": 0.0, "isotope": "7Li", "quadrupole_coupling_size_MHz": 0.0075, "highest_NQR_line_MHz": 0.0038}, "Po": {"Vzz_1e21_V_per_m2": 5.64, "asymmetry": 0.0}}}, "structure": {"origin_choice": 2, "cell": {"a": 4.615, "c": 7.499}, "sites": [["Na", "2c", 0.25, 0.25, 0.3431], ["Li", "2a", 0.75, 0.25, 0], ["Po", "2c", 0.25, 0.25, 0.7699]], "relaxed_in": "r²SCAN+rVV10", "starting_structure": "a guess, made by putting other elements into another crystal's structure, with its cell estimated from like compounds, by learned potentials and a fit to DFT's volumes"}, "ground_state": {"method": "r²SCAN+rVV10", "program": "dft", "energy_above_hull_meV_per_atom": 0, "magnetic_order": "none"}, "run_times": {"this_property": ["r²SCAN+rVV10 single point with electric field gradients (6 atoms, 256 k-points): 8 s on 4 vCPUs (Intel Xeon)."]}}